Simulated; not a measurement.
{"material": "amorphous Al₇₆Si₂₄ oxynitride with 20% N", "family": "silicate glasses and oxynitrides", "design": {"base": "Al", "second": "Si", "second_percent": 24, "third": null, "third_percent": 0, "fourth": null, "fourth_percent": 0, "nitrogen": 20}, "nominal_atomic_percent": {"Al": 30.74, "N": 11.91, "O": 47.65, "Si": 9.71}, "method": "One cell of this glass, which learned potentials quenched from the melt and DFT then relaxed. One cell's values scatter about the glass's. Springs kept the hot anions from pairing. So fast a quench leaves more disorder than a real glass has, and the composition may really crystallise or unmix. VASP then calculated the cells in r²SCAN+rVV10 at one k-point, without spin. A cell counts as relaxed if no force is over 0.15 eV/Å. A learned potential proposes how the ions follow a strain or a field, and directions in which it slides are pinned. That can leave one cell's modulus a fifth too high. The moduli are Voigt's averages, an upper bound. Neighbours are counted within 1.32 times the cation's usual distance to its three nearest anions, and their means are over the cations. The mean bond length averages each kind of bond's median. The formation energy is from the elements' crystals and molecules, whose runs had their own cutoff and k-meshes, with no correction. The electrons' responses are plain r²SCAN's. The spectrum is of independent electrons on a finer mesh, with the empty bands raised by HSE06's shift. Tauc's line is fitted where α is 30,000 to 200,000 per cm, and no gap is given where it ends well below the cells' lowest transitions. The index is at 633 nm, from ε∞ in a finite field, with that spectrum's dispersion.", "check_against_measurements": {"summary": "Against measurements on dense films and bulk glasses of oxides and oxynitrides, this method's mean error, and its root-mean-square error in a change, were: density 1% low and 5% (45 cases); Young's modulus 18% low and 21% (29 cases); index 1% high and 3% (34 cases); dielectric constant κ 3% low and 37% (76 cases); Tauc gap 13% low and 23% (31 cases, and 1 with no value). Over amorphous materials of all sorts, they were 1% high and 2% for 50 bond lengths, and 1% high and 13% for 53 coordination numbers. No formation energy or thermal conductivity was compared.", "properties": {"density": {"bar": "met", "least_change_taken_as_resolved": "12%"}, "Young's modulus": {"bar": "missed, with an error in a change of 21% (23% among films), against a bar of 11% and 64% for predicting no change", "least_change_taken_as_resolved": "26%"}, "refractive index": {"bar": "missed, with an error in a change of 4.1% among films, against a bar of 3.5% and 19% for predicting no change", "least_change_taken_as_resolved": "7%"}, "dielectric constant κ": {"bar": "missed, with an error in a change of 37% (45% among films), against a bar of 15% and 90% for predicting no change", "least_change_taken_as_resolved": "57%"}, "Tauc gap": {"bar": "missed, with an error in a change of 23%, against a bar of 9% and 39% for predicting no change", "least_change_taken_as_resolved": "26%"}, "mean bond length": {"bar": "missed, with an error in a change of 2.7% among films, against a bar of 2% and 22% for predicting no change", "least_change_taken_as_resolved": "4%"}, "mean coordination number": {"bar": "missed, with an error in a change of 13% (15% among films), against a bar of 10% and 69% for predicting no change", "least_change_taken_as_resolved": "17%"}}}, "atoms_in_the_cell": {"Al": 30, "N": 12, "O": 47, "Si": 10}, "density_g_per_cm3": 2.949, "youngs_modulus_gpa": 170.343, "mean_coordination": 4.4, "mean_bond_length_angstrom": 1.789, "formation_energy_ev_per_atom": -2.755, "static_dielectric_constant": 7.83, "refractive_index": 1.705, "tauc_gap_ev": 5.51, "bulk_modulus_gpa": 126.833, "shear_modulus_gpa": 66.741, "electronic_dielectric_constant": 2.858, "hse06_gap_between_levels_at_gamma_ev": 4.87, "failures": [], "structure_from_the_learned_potential": {"cubic_cell_side_angstrom": 10.434, "positions_angstrom": {"Al": [[5.68, 7.114, 7.707], [6.354, 1.716, 9.33], [10.061, 1.642, 1.785], [3.797, 0.868, 0.413], [3.952, 7.751, 5.654], [1.951, 9.478, 10.409], [0.912, 2.023, 9.788], [3.059, 5.053, 7.047], [4.566, 3.329, 0.543], [1.921, 0.461, 3.86], [10.292, 4.598, 10.325], [9.476, 9.586, 3.657], [3.669, 1.958, 7.932], [5.317, 10.322, 7.194], [3.226, 6.039, 1.715], [7.109, 4.474, 9.312], [5.715, 3.155, 6.547], [7.114, 0.356, 1.797], [7.512, 3.438, 1.317], [0.105, 0.705, 5.918], [6.807, 8.563, 5.352], [8.367, 6.853, 3.393], [2.271, 2.994, 2.013], [4.612, 8.131, 0.302], [7.445, 5.619, 6.374], [6.908, 9.206, 9.763], [8.413, 2.998, 6.988], [8.409, 3.632, 3.955], [5.534, 4.234, 3.996], [10.154, 5.292, 5.573]], "N": [[6.408, 0.861, 3.412], [1.432, 1.652, 5.154], [1.386, 4.266, 6.253], [0.785, 9.424, 4.244], [0.545, 6.278, 10.332], [7.047, 2.99, 8.182], [0.557, 8.904, 0.949], [7.565, 2.584, 5.398], [4.532, 2.029, 9.619], [8.963, 10.416, 2.058], [4.087, 2.005, 1.87], [1.953, 8.434, 8.906]], "O": [[8.515, 4.397, 0.074], [2.115, 5.63, 8.344], [2.376, 8.564, 6.258], [0.782, 3.192, 0.785], [2.145, 3.814, 3.542], [4.476, 7.454, 1.906], [8.452, 5.553, 4.613], [4.072, 3.653, 7.265], [4.219, 6.388, 6.793], [0.673, 10.22, 7.286], [2.087, 0.83, 10.315], [6.076, 4.721, 5.634], [8.607, 9.162, 9.941], [5.09, 8.651, 6.766], [7.094, 1.757, 0.591], [0.037, 3.566, 8.882], [1.906, 2.297, 8.225], [8.93, 2.852, 2.361], [6.65, 5.662, 8.141], [10.016, 0.977, 0.019], [10.146, 3.805, 4.491], [4.757, 2.747, 4.416], [3.309, 6.817, 10.398], [3.67, 0.286, 3.86], [3.382, 0.065, 7.754], [0.331, 6.901, 5.321], [3.219, 4.342, 1.093], [5.416, 7.83, 4.446], [5.059, 1.54, 6.822], [7.166, 7.342, 6.537], [5.746, 7.899, 9.356], [3.653, 9.56, 0.472], [8.946, 4.739, 6.864], [6.874, 6.698, 2.576], [2.832, 7.316, 4.375], [6.076, 4.189, 0.328], [8.215, 8.43, 4.217], [9.011, 0.478, 4.827], [6.911, 3.96, 2.947], [6.766, 10.268, 5.87], [1.266, 1.414, 2.456], [1.717, 6.688, 2.214], [4.578, 5.507, 3.263], [9.581, 6.986, 2.232], [6.382, 0.043, 8.655], [6.22, 9.547, 0.901], [9.983, 2.18, 6.938]], "Si": [[1.929, 6.792, 9.411], [2.067, 9.472, 7.596], [9.623, 9.817, 0.557], [1.287, 3.258, 4.765], [5.407, 6.92, 3.086], [4.728, 1.434, 3.414], [0.778, 3.202, 7.464], [1.451, 7.985, 4.891], [0.469, 7.214, 1.351], [7.379, 0.998, 4.842]]}}, "structure_relaxed_by_dft": {"cubic_cell_side_angstrom": 10.422, "positions_angstrom": {"Al": [[5.666, 7.099, 7.704], [6.336, 1.715, 9.319], [10.059, 1.652, 1.778], [3.785, 0.884, 0.409], [3.948, 7.742, 5.65], [1.965, 9.468, 10.384], [0.904, 2.028, 9.772], [3.061, 5.036, 7.029], [4.552, 3.342, 0.542], [1.917, 0.458, 3.858], [10.282, 4.596, 10.326], [9.467, 9.568, 3.652], [3.666, 1.956, 7.91], [5.312, 10.298, 7.197], [3.211, 6.048, 1.72], [7.104, 4.471, 9.303], [5.694, 3.121, 6.455], [7.106, 0.343, 1.79], [7.501, 3.429, 1.317], [0.094, 0.717, 5.928], [6.811, 8.553, 5.353], [8.349, 6.843, 3.378], [2.267, 2.996, 2.018], [4.642, 8.148, 0.329], [7.428, 5.609, 6.375], [6.914, 9.177, 9.743], [8.396, 2.991, 6.994], [8.394, 3.626, 3.95], [5.52, 4.24, 3.977], [10.134, 5.291, 5.557]], "N": [[6.402, 0.845, 3.41], [1.433, 1.648, 5.162], [1.379, 4.275, 6.244], [0.791, 9.403, 4.209], [0.549, 6.276, 10.314], [7.039, 2.981, 8.183], [0.571, 8.898, 0.941], [7.544, 2.578, 5.399], [4.516, 2.044, 9.604], [8.955, 10.397, 2.054], [4.089, 2.014, 1.876], [1.955, 8.414, 8.881]], "O": [[8.507, 4.388, 0.08], [2.16, 5.588, 8.367], [2.382, 8.573, 6.226], [0.777, 3.19, 0.794], [2.156, 3.812, 3.55], [4.447, 7.478, 1.928], [8.439, 5.542, 4.594], [4.066, 3.633, 7.208], [4.209, 6.376, 6.78], [0.658, 10.199, 7.279], [2.079, 0.833, 10.296], [6.073, 4.72, 5.608], [8.613, 9.144, 9.922], [5.081, 8.635, 6.77], [7.072, 1.745, 0.595], [0.044, 3.575, 8.88], [1.906, 2.302, 8.212], [8.917, 2.843, 2.36], [6.634, 5.648, 8.131], [10.001, 0.982, 0.018], [10.132, 3.798, 4.481], [4.778, 2.741, 4.441], [3.307, 6.833, 10.41], [3.667, 0.284, 3.871], [3.372, 0.064, 7.747], [0.33, 6.896, 5.317], [3.209, 4.348, 1.101], [5.41, 7.835, 4.449], [5.06, 1.52, 6.812], [7.159, 7.329, 6.532], [5.74, 7.882, 9.347], [3.66, 9.565, 0.464], [8.933, 4.731, 6.849], [6.853, 6.697, 2.562], [2.836, 7.278, 4.374], [6.069, 4.183, 0.328], [8.205, 8.416, 4.212], [9.01, 0.475, 4.824], [6.896, 3.95, 2.94], [6.769, 10.248, 5.876], [1.268, 1.418, 2.462], [1.689, 6.673, 2.229], [4.561, 5.507, 3.25], [9.546, 6.999, 2.201], [6.366, 0.038, 8.663], [6.223, 9.496, 0.903], [9.968, 2.183, 6.942]], "Si": [[1.943, 6.777, 9.403], [2.06, 9.458, 7.579], [9.621, 9.806, 0.558], [1.284, 3.252, 4.765], [5.389, 6.926, 3.088], [4.73, 1.428, 3.417], [0.777, 3.214, 7.455], [1.453, 7.973, 4.865], [0.463, 7.213, 1.339], [7.373, 0.99, 4.841]]}}, "run_times": ["melt and quench on the learned potential PET-MAD-S 1.6 (with VASP's single points, to correct its pressure), 6 runs (99 to 104 atoms): 5,700 to 6,397 s each on 4 vCPUs (AMD EPYC).", "r²SCAN+rVV10 relaxation in VASP, 6 runs (99 to 104 atoms): 204 to 661 s each on 16 vCPUs (AMD EPYC).", "r²SCAN response to a field in VASP, 4 runs (99 to 104 atoms): 556 to 803 s each on 16 vCPUs (AMD EPYC).", "r²SCAN+rVV10 force constants in VASP, 4 runs (99 to 104 atoms): 377 to 669 s each on 16 vCPUs (AMD EPYC).", "r²SCAN+rVV10 elastic constants in VASP, 6 runs (99 to 104 atoms): 585 to 986 s each on 16 vCPUs (AMD EPYC).", "HSE06 levels in VASP, 4 runs (99 to 104 atoms): 108 to 123 s each on 16 vCPUs (AMD EPYC).", "r²SCAN optical spectrum in VASP, 4 runs (99 to 104 atoms): 339 to 386 s each on 16 vCPUs (AMD EPYC, Intel Xeon)."]}